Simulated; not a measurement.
{"formula": "K2NaCo(NO2)6", "space_group": "Fm-3", "property": "lattice thermal conductivity", "of": {"temperature_K": 600}, "method": {"name": "the phonons' Boltzmann equation with three-phonon, four-phonon and isotope scattering, and wave-like tunnelling between branches, on forces from r²SCAN+U", "program": "The DFT code, phono3py 4.13 and FourPhonon 1.3, with our own scripts for the force constants", "known_error": "In our tests near 300 K, some in PBEsol, crystals that were too anharmonic for this method or had imaginary modes came out at 0.3 to 4 times the measured value."}, "notes": ["K and Na are ordered here on sites with like surroundings, over which a real sample may mix them at random. The conductivity is the ordered model's. Scattering by disorder is left out, so the disordered alloy's may be several times lower, above all where it mixes unlike masses.", "Wavevectors q are in the reciprocal axes of the conventional cell.", "The remaining notes are on the crystal's structure and ground state.", "In a compound of low-spin Fe, Co or Ni without moments, the gap in r²SCAN+U can be too wide as well as too narrow."], "caution": "Some of these results are doubtful; see the notes after them.", "values": {"conductivity_W_per_m_K": null}, "structure": {"cell": {"a": 10.186}, "sites": [["K", "8c", 0.25, 0.25, 0.25], ["Na", "4a", 0, 0, 0], ["Co", "4b", 0.5, 0.5, 0.5], ["N", "24e", 0.3084, 0, 0], ["O", "48h", 0, 0.1047, 0.2474]], "relaxed_in": "r²SCAN+U (U = 2.3 eV on Co)", "starting_structure": "a calculated one from the Materials Cloud three-dimensional crystals database, as copied in the data set Massive Atomic Diversity"}, "ground_state": {"method": "r²SCAN+U", "program": "dft", "energy_above_hull_meV_per_atom": 99, "magnetic_order": "none"}, "notes_on_the_results": {"notes": ["The conductivity isn't settled, since the calculation gives its phonons a mean width of 39.6% of their frequencies, counting none as over 100%, which is too wide for the method, whose limit is 8%. That width may be the method's error, since the crystal has stiff bonds, with phonons up to 1468 cm⁻¹, and where such bonds swing, as in a molecular ion, this method can overstate four-phonon scattering. Without four-phonon scattering, whose calculated rates are unsure once they are so high, the mean width would be 4.5%. The fitted force constants give no imaginary phonon.", "The solution itself came to 0.90 W/(m K), as a mean over directions. That and the figures below may be far off, and count as no values. In our tests, crystals that were too anharmonic mostly came out at 0.4 to 0.9 times their measured conductivities, but CuI at 4 times. The force constants were fitted to the forces in 48 randomly displaced supercells, with Born charges found by perturbation theory with r²SCAN+U.", "The heat capacity is 2.90 MJ/(m³ K). In displacements as large as classical thermal motion's, the cubic forces are 20% of the harmonic ones. The strongest bonds set that figure, which says little of a loosely held atom. Over all the modes, most of which carry little heat, the phonons' widths are on average 39.6% of their frequencies, and would be 4.5% without four-phonon scattering. Four-phonon collisions make 30% of the scattering of those that carry the heat.", "Half of the heat is carried by phonons below 44 cm⁻¹, and nine tenths below 71, in a spectrum that reaches 1468 and whose widest gap runs from 857 to 1350. Half is carried by free paths of over 3.0 nm, in modes that hold 0.54% of the heat capacity. Half is carried by phonons that are faster than 2.5 km/s, and half by those that live longer than 1.1 ps. These medians follow whichever modes still carry the heat, so more scattering can raise them.", "By frequency, 16% of the heat is carried below 30 cm⁻¹, and from there, in steps of 10 cm⁻¹, the shares are 24, 12, 20, 17, 4, 2 and 1%, with 4% above 100. By branch, counted from the lowest at each wavevector, the first 6 carry 28, 30, 37, 1, 1 and 1%, and the other 60 together 4%.", "These are the 8 modes with the largest shares of the heat on this mesh of 343 wavevectors, each with its number of equivalent wavevectors, its frequency, speed and lifetime, and their joint share: branch 3 at q = (1/7, 1/7, 1/7), ×8, 36 cm⁻¹, 4.3 km/s, 2.8 ps, 14.5%; branch 3 at q = (3/7, 1/7, 1/7), ×24, 65 cm⁻¹, 3.5 km/s, 0.88 ps, 6.4%; branch 3 at q = (2/7, 2/7, 0), ×12, 56 cm⁻¹, 3.8 km/s, 1.4 ps, 6.4%; branch 1 at q = (2/7, 0, 0), ×6, 24 cm⁻¹, 2.6 km/s, 3.7 ps, 4.8%; branch 3 at q = (2/7, 0, 0), ×6, 41 cm⁻¹, 4.2 km/s, 1.3 ps, 4.3%; branch 2 at q = (2/7, 0, 0), ×6, 24 cm⁻¹, 2.5 km/s, 3.3 ps, 4.2%; branch 2 at q = (3/7, 1/7, 1/7), ×24, 40 cm⁻¹, 2.5 km/s, 1.1 ps, 4.1%; branch 1 at q = (3/7, 1/7, 1/7), ×24, 39 cm⁻¹, 2.4 km/s, 1.2 ps, 3.9%. The modes nearest Γ also stand for the longer waves that the mesh misses, so their shares, and those of the lowest frequencies, depend on the mesh. The four-phonon rates are sampled at random, so the lifetime and share of a mode that is scattered mostly that way can be far off.", "It would be 27% higher without four-phonon scattering, the same with one isotope of each element, and the same by relaxation times. Tunnelling between modes gives 73% of it, or 0.66 W/(m K), which is left out of the shares of the heat above. Our own correction for the longest sound waves, which phono3py's mesh samples poorly, gives 5% of the conductivity. In grains of 100 nm, whose walls scatter every phonon, it is 0.89 W/(m K), or 99% as much. That includes 0.66 W/(m K) of tunnelling, which was calculated again with the walls' scattering added to the modes' widths. Of the heat in those grains, tunnelling aside, half is carried below 48 cm⁻¹ and nine tenths below 74, and the lowest three branches carry 94%. Tunnelling isn't calculated again for the mean values without four-phonon scattering and with one isotope of each element, but is held at 0.66 W/(m K).", "By the fitted force constants, the lowest optical mode at Γ is 99 cm⁻¹, with 82% of its kinetic energy on K and 15% on O; and the lowest mode of the waves that double the cell, at L, is 58 cm⁻¹, moving the atoms mostly across the wavevector, with 45% of its kinetic energy on O, 20% on N, 19% on K and 16% on Co. A mode can be low because its atoms are heavy, so these shares needn't show which atom is held most loosely.", "At 600 K its phonons are strongly damped. Heat then also shifts their frequencies, which is left out, and can change the value by a third or more. The widths and the four-phonon share may be too high, and the conductivity too low, since the crystal has stiff bonds, with phonons up to 1468 cm⁻¹, and where such bonds swing, as in a molecular ion, this method can overstate four-phonon scattering.", "A separate calculation of its harmonic spectrum, by frozen waves, found no imaginary mode at its own wavevectors."]}, "run_times": {"this_property": ["Drawing of randomly displaced supercells: 2 s on 4 vCPUs (AMD EPYC).", "r²SCAN+U single point, 32 runs: from 7 s (110 atoms, 2 k-points) to 20 s (110 atoms, 2×2×2 k-mesh) on 16 vCPUs (AMD EPYC), summing to 6.2 min.", "r²SCAN+U single point, 20 runs: from 15 s to 22 s (both of those: 66 atoms, 4 k-points) on 4 vCPUs (AMD EPYC), summing to 6.4 min.", "r²SCAN+U DFPT permittivity and Born charges with their ground state (22 atoms, 4×4×4 k-mesh, further k-points of its own for the field's response): 20 s on 16 vCPUs (AMD EPYC).", "phono3py and FourPhonon, phonon Boltzmann transport with three-phonon scattering and randomly sampled four-phonon processes, after a fit of force constants to given forces (22 atoms, 343 three-phonon q-points): 2.4 min on 16 vCPUs (AMD EPYC).", "Together these used 2.8 vCPU-hours."]}}